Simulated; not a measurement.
{"molecule": "ZrCp(OH)2", "what": "How (cyclopentadienyl)dihydroxozirconium ionises, takes up an electron and breaks into ions, in the gas", "formula": "C5H7O2Zr", "ligands": {"Cp": "cyclopentadienyl", "OH": "hydroxo"}, "about": "Each species is calculated as one molecule in vacuum, in its lowest form found. Molecules are chosen to fill series, and some have never been made.", "series": ["The ions of MCp(OH)2, in the gas", "The ions of Zr(OH)2X, in the gas", "The ions of ZrCpX2, in the gas", "The ions of ZrCp(OH)ₙ, in the gas", "Ions by the loss of Cp from MCp(OH)2, in the gas", "Ions by the loss of X from Zr(OH)2X, in the gas", "Ions by the loss of Cp from ZrCpX2, in the gas", "Ions by the loss of Cp from ZrCp(OH)ₙ, in the gas", "Ions by the loss of OH from MCp(OH)2, in the gas", "Ions by the loss of OH from Zr(OH)2X, in the gas", "Ions by the loss of X from ZrCpX2, in the gas", "Ions by the loss of OH from ZrCp(OH)ₙ, in the gas"], "method": {"program": "PySCF 2.15.1, with density fitting. Our own code converges most of its orbitals, by direct minimisation, moves the atoms, and does some of its sums in a faster order.", "structures": "Relaxed in ωB97X-D3(BJ) and def2-TZVP (def2-SVP on C and H past 12 atoms), with core potentials beyond Kr, and with diffuse s and p functions for an anion. Differences of its forces gave the harmonic vibrations. Hirshfeld's charges and spins rest on spherical, spin-restricted Hartree–Fock atoms in their ground configurations, with fractional fillings.", "search": "A neutral's shapes, conformers and spins were searched with the learned potential OrbMol-v2, and then with DFT. Each ion was relaxed in its likely spins, first in def2-SVP, from the neutral's structure, from forms that the potential proposed and, with up to 8 atoms, from stretched and bent ones. It's the lowest form that any start reached, even if its bonds changed. Other isomers weren't searched for, and may lie lower.", "energies": "Differences of single points on those structures, with all electrons and scalar relativity (X2C), in x2c-TZVPPall with diffuse s, p and d functions (on H, x2c-TZVPall with a diffuse s). Each electronic state is the lowest found in ωB97X-D3(BJ), and the other methods start from it. Open shells are unrestricted, and so is a singlet where that was found to lower it. The main method is ωB97M-V, whose VV10 term is added after convergence, and B2GP-PLYP is a double hybrid. Each species has the spin that is lowest in ωB97M-V, unless all three other functionals put another lower. PBE0, and r²SCAN more so, tend to spread a hole or an extra electron too widely, which makes such ions too stable. An anion counts only if it holds its electron, in ωB97M-V and at its own structure, since the energy of one that doesn't depends on the basis.", "CCSD(T)": "On BHandHLYP's determinant of the same state, in x2c-QZVPPall with diffuse s to f functions (on H, x2c-TZVPPall with diffuse s and p). The empty orbitals are cut to the natural ones with fillings over about 10⁻⁴, and MP2 adds the rest. The valence is correlated, with the outer core of groups 1 to 12 and the filled d shell of groups 13 and 14. It isn't extrapolated to a complete basis.", "shared_terms": "Every method's value includes the same spin–orbit shift, from two-component X2C with Boettger's screening, in a split-valence basis, with 30% exact and 70% non-collinear Slater exchange, whose spin part is scaled where a transition metal's spin would otherwise change. In tests that scaling itself lowered a state by up to 0.14 eV (2% of an ionisation energy), and which states had it isn't recorded. The shift can also miss much of a degenerate level's lowering, which matters most in small radicals of heavy metals. Adiabatic values and thresholds are for 0 K, with the same unscaled zero-point energies. Vertical ones have none. An affinity is positive where the anion lies below the neutral.", "neutrals_whose_search_was_refined_in_PBE0-D3(BJ)_in_dft": ["ZrCp(OH)2", "Zr(OH)2", "Cp", "OH"]}, "checks_against_measurements": ["On 24 measured vertical ionisation energies of transition metals' compounds (d⁰ and d¹⁰ halides and oxides, metallocenes and two carbonyls), ωB97M-V is off by a mean of 0.22 eV (2.3%), which passes the limit of 5% that was set beforehand, as do its trends. It had no case like this one, so this counts as unchecked.", "On 23 measured adiabatic ionisation energies of transition metals' compounds (small oxides, carbonyls, Cp compounds and three monofluorides), ωB97M-V is off by a mean of 0.22 eV (2.9%), which passes the limit of 5% that was set beforehand, as do its trends. It had no case like this one, so this counts as unchecked.", "On 16 measured thresholds of dissociative ionisation (of halomethanes, three hydrides and three carbonyls), ωB97M-V is off by a mean of 0.25 eV (2.1%), which passes the limit of 3% that was set beforehand, as do its trends. It had no case like this one, so this counts as unchecked.", "Vertical affinities and the other thresholds have no check of their own."], "check_of_the_search": "120 of these molecules, of up to 25 atoms, were drawn at random and calculated again from other starts, with twice the search. Of 63 main-group ones, 59 kept their ionisation energies and adiabatic affinity within 0.05 eV (about 0.5% of an ionisation energy), and in 1 a value changed by over 0.2 eV or only one search found the ion. Of 57 with a transition metal, 54 kept their ionisation energies and adiabatic affinity within 0.05 eV (about 0.5% of an ionisation energy), and in none a value changed by over 0.2 eV or only one search found the ion.", "check_in_a_second_code": "Psi4 1.11 repeated ωB97M-V's single points for 56 small molecules drawn at random, from its own first guess and with no search for the electronic state. Of 99 adiabatic ionisation energies and affinities, 88 agree within 0.02 eV (about 0.2% of an ionisation energy, or 1% of an affinity), and 9 differ by over 0.1 eV. In 8 of those Psi4's total energies are the higher, as they would be if it stopped in a higher state. The median difference is 0.3 meV. ", "doubts": ["Some of these results are doubtful; see the notes after them."], "ionisation": {"vertical_ionisation_energy": {"eV": {"ωB97M-V": 5.97, "PBE0-D3(BJ)": 6.0, "r²SCAN-D4": 6.02, "B2GP-PLYP-D3(BJ)": 5.96, "CCSD(T)": 6.03}, "agreement": "They agree on its sign, and span 0.07 eV (1% of ωB97M-V's).", "of_which_eV": {"spin–orbit": 0.0}}, "adiabatic_ionisation_energy": {"eV": {"ωB97M-V": 5.91, "PBE0-D3(BJ)": 5.92, "r²SCAN-D4": 5.98, "B2GP-PLYP-D3(BJ)": 5.91, "CCSD(T)": 5.97}, "agreement": "They agree on its sign, and span 0.07 eV (1% of ωB97M-V's).", "of_which_eV": {"zero-point": 0.04, "spin–orbit": 0.0}}, "the_ion's_relaxation_from_the_neutral's_structure_in_ωB97M-V_eV": -0.1, "the_orbital_that_is_emptied_in_ωB97M-V": {"percent_on": {"Zr 4d": 72, "Zr 5s": 20, "C 2p": 4}, "rms_radius_Å": 1.6, "without_that_electron_it_is_a": "singlet"}}, "attachment": {"notes": ["At the neutral's structure, ZrCp(OH)2⁻ isn't bound in these calculations, so no vertical affinity is given.", "The lowest form found of ZrCp(OH)2⁻ doesn't hold its electron in ωB97M-V."]}, "breaking": {"a_threshold_is": "The least energy that an electron has to bring, for two parts at rest in their lowest forms. An ion can appear later than that, since no barrier or rate of breaking is calculated, and attachment happens only at the molecule's resonances, which aren't calculated either. A negative threshold means that the step gives out energy. To break a bond into neutrals or an ion pair, an electron usually has to excite the molecule first, which can take several eV more than the energy given. Only the breaks that are listed were calculated, and another, such as one within a ligand or the loss of H2 or HX, may need less.", "breaks": [{"parts": [{"species": "Zr(OH)2", "name": "dihydroxozirconium", "spins": {"Zr(OH)2": "triplet", "Zr(OH)2⁺": "doublet", "Zr(OH)2⁻": "doublet"}, "in_ωB97M-V_eV": {"adiabatic ionisation energy": 6.05, "adiabatic electron affinity": 0.65}}, {"species": "Cp", "name": "cyclopentadienyl radical", "spins": {"Cp": "doublet", "Cp⁺": "triplet", "Cp⁻": "singlet"}, "in_ωB97M-V_eV": {"adiabatic ionisation energy": 8.32, "adiabatic electron affinity": 1.78}}], "thresholds": [{"bond dissociation energy at 0 K": "ZrCp(OH)2 → Zr(OH)2 + Cp", "eV": {"ωB97M-V": 4.66, "PBE0-D3(BJ)": 4.52, "r²SCAN-D4": 4.42, "B2GP-PLYP-D3(BJ)": 4.75, "CCSD(T)": 4.72}, "agreement": "They agree on its sign, and span 0.33 eV (7% of ωB97M-V's).", "of_which_eV": {"zero-point": -0.16, "spin–orbit": -0.01}}, {"dissociative ionisation": "e⁻ + ZrCp(OH)2 → Zr(OH)2⁺ + Cp + 2 e⁻", "eV": {"ωB97M-V": 10.71, "PBE0-D3(BJ)": 10.64, "r²SCAN-D4": 10.53, "B2GP-PLYP-D3(BJ)": 10.87, "CCSD(T)": 10.88}, "agreement": "They agree on its sign, and span 0.35 eV (3% of ωB97M-V's).", "of_which_eV": {"zero-point": -0.14, "spin–orbit": 0.0}, "dissociation_energy_of_ZrCp(OH)2⁺_into_these_in_ωB97M-V_eV": 4.8}, {"dissociative ionisation": "e⁻ + ZrCp(OH)2 → Zr(OH)2 + Cp⁺ + 2 e⁻", "eV": {"ωB97M-V": 12.98, "PBE0-D3(BJ)": 12.76, "r²SCAN-D4": 12.62, "B2GP-PLYP-D3(BJ)": 12.94, "CCSD(T)": 13.12}, "agreement": "They agree on its sign, and span 0.50 eV (4% of ωB97M-V's).", "of_which_eV": {"zero-point": -0.08, "spin–orbit": -0.01}, "dissociation_energy_of_ZrCp(OH)2⁺_into_these_in_ωB97M-V_eV": 7.07}, {"dissociative attachment": "e⁻ + ZrCp(OH)2 → Zr(OH)2⁻ + Cp", "eV": {"ωB97M-V": 4.01, "PBE0-D3(BJ)": 4.07, "r²SCAN-D4": 4.01, "B2GP-PLYP-D3(BJ)": 4.16, "CCSD(T)": 3.99}, "agreement": "They agree on its sign, and span 0.17 eV (4% of ωB97M-V's).", "of_which_eV": {"zero-point": -0.2, "spin–orbit": -0.01}}, {"dissociative attachment": "e⁻ + ZrCp(OH)2 → Zr(OH)2 + Cp⁻", "eV": {"ωB97M-V": 2.88, "PBE0-D3(BJ)": 2.79, "r²SCAN-D4": 2.73, "B2GP-PLYP-D3(BJ)": 2.91, "CCSD(T)": 2.91}, "agreement": "They agree on its sign, and span 0.18 eV (6% of ωB97M-V's).", "of_which_eV": {"zero-point": -0.16, "spin–orbit": -0.01}}, {"ion pair": "e⁻ + ZrCp(OH)2 → Zr(OH)2⁺ + Cp⁻ + e⁻", "eV": {"ωB97M-V": 8.93, "PBE0-D3(BJ)": 8.91, "r²SCAN-D4": 8.84, "B2GP-PLYP-D3(BJ)": 9.03, "CCSD(T)": 9.06}, "agreement": "They agree on its sign, and span 0.22 eV (2% of ωB97M-V's).", "of_which_eV": {"zero-point": -0.14, "spin–orbit": 0.0}}]}, {"parts": [{"species": "ZrCp(OH)", "name": "(cyclopentadienyl)(hydroxo)zirconium", "spins": {"ZrCp(OH)": "triplet", "ZrCp(OH)⁺": "doublet", "ZrCp(OH)⁻": "quartet"}, "in_ωB97M-V_eV": {"adiabatic ionisation energy": 5.64, "adiabatic electron affinity": 0.2}}, {"species": "OH", "name": "hydroxyl radical", "spins": {"OH": "doublet", "OH⁺": "triplet", "OH⁻": "singlet"}, "in_ωB97M-V_eV": {"adiabatic ionisation energy": 12.98, "adiabatic electron affinity": 1.7}}], "thresholds": [{"bond dissociation energy at 0 K": "ZrCp(OH)2 → ZrCp(OH) + OH", "eV": {"ωB97M-V": 5.51, "PBE0-D3(BJ)": 5.28, "r²SCAN-D4": 5.32, "B2GP-PLYP-D3(BJ)": 5.48, "CCSD(T)": 5.51}, "agreement": "They agree on its sign, and span 0.23 eV (4% of ωB97M-V's).", "of_which_eV": {"zero-point": -0.13, "spin–orbit": 0.0}}, {"dissociative ionisation": "e⁻ + ZrCp(OH)2 → ZrCp(OH)⁺ + OH + 2 e⁻", "eV": {"ωB97M-V": 11.15, "PBE0-D3(BJ)": 11.06, "r²SCAN-D4": 11.23, "B2GP-PLYP-D3(BJ)": 11.26, "CCSD(T)": 11.37}, "agreement": "They agree on its sign, and span 0.31 eV (3% of ωB97M-V's).", "of_which_eV": {"zero-point": -0.11, "spin–orbit": 0.0}, "dissociation_energy_of_ZrCp(OH)2⁺_into_these_in_ωB97M-V_eV": 5.23}, {"dissociative ionisation": "e⁻ + ZrCp(OH)2 → ZrCp(OH) + OH⁺ + 2 e⁻", "eV": {"ωB97M-V": 18.48, "PBE0-D3(BJ)": 18.24, "r²SCAN-D4": 18.32, "B2GP-PLYP-D3(BJ)": 18.41, "CCSD(T)": 18.43}, "agreement": "They agree on its sign, and span 0.24 eV (1% of ωB97M-V's).", "of_which_eV": {"zero-point": -0.17, "spin–orbit": 0.0}, "dissociation_energy_of_ZrCp(OH)2⁺_into_these_in_ωB97M-V_eV": 12.57}, {"dissociative attachment": "e⁻ + ZrCp(OH)2 → ZrCp(OH)⁻ + OH", "eV": {"ωB97M-V": 5.31, "PBE0-D3(BJ)": 4.92, "r²SCAN-D4": 4.92, "B2GP-PLYP-D3(BJ)": 5.28, "CCSD(T)": 5.21}, "agreement": "They agree on its sign, and span 0.39 eV (7% of ωB97M-V's).", "of_which_eV": {"zero-point": -0.2, "spin–orbit": 0.0}}, {"dissociative attachment": "e⁻ + ZrCp(OH)2 → ZrCp(OH) + OH⁻", "eV": {"ωB97M-V": 3.8, "PBE0-D3(BJ)": 3.7, "r²SCAN-D4": 3.71, "B2GP-PLYP-D3(BJ)": 3.74, "CCSD(T)": 3.73}, "agreement": "They agree on its sign, and span 0.10 eV (3% of ωB97M-V's).", "of_which_eV": {"zero-point": -0.13, "spin–orbit": 0.0}}, {"ion pair": "e⁻ + ZrCp(OH)2 → ZrCp(OH)⁺ + OH⁻ + e⁻", "eV": {"ωB97M-V": 9.44, "PBE0-D3(BJ)": 9.48, "r²SCAN-D4": 9.62, "B2GP-PLYP-D3(BJ)": 9.52, "CCSD(T)": 9.59}, "agreement": "They agree on its sign, and span 0.18 eV (2% of ωB97M-V's).", "of_which_eV": {"zero-point": -0.11, "spin–orbit": 0.0}}]}], "notes": ["In ωB97M-V the lowest dissociative ionisation here is e⁻ + ZrCp(OH)2 → Zr(OH)2⁺ + Cp + 2 e⁻, at 10.71 eV. It's the lowest in the other methods too.", "In ωB97M-V the lowest dissociative attachment here is e⁻ + ZrCp(OH)2 → Zr(OH)2 + Cp⁻, at 2.88 eV. It's the lowest in the other methods too."]}, "structures": [{"species": "ZrCp(OH)2", "spin": "doublet", "⟨S²⟩_in_ωB97M-V": 0.75, "in_ωB97X-D3(BJ)": {"parts": [{"part": "Zr", "count": 1, "Hirshfeld_charge_e": 0.53, "Hirshfeld_spin": 0.86}, {"part": "Cp", "count": 1, "distances_Å": {"Zr–C": [2.478, 2.488, 2.489, 2.531, 2.532]}, "Hirshfeld_charge_e": -0.07, "Hirshfeld_spin": 0.11}, {"part": "OH", "count": 2, "distances_Å": {"Zr–O": 1.943}, "Hirshfeld_charge_e": -0.23, "Hirshfeld_spin": 0.01}], "angles_degrees": {"Cp–Zr–O": [120, 124], "O–Zr–O": [115]}, "zero_point_energy_eV": 2.985, "atoms_Å": "Zr 0.000 0.000 0.000; C -1.820 0.712 -1.608; C -2.353 0.755 -0.289; C -2.401 -0.580 0.197; C -1.867 -1.438 -0.802; C -1.522 -0.630 -1.923; H -1.644 1.575 -2.252; H -2.704 1.645 0.233; H -2.755 -0.889 1.181; H -1.781 -2.523 -0.744; H -1.073 -0.985 -2.851; O 0.421 -0.346 1.865; H 0.526 -0.543 2.793; O 1.499 0.597 -1.087; H 2.074 0.893 -1.790"}}, {"species": "ZrCp(OH)2⁺", "spin": "singlet", "spins_relaxed": ["singlet", "triplet"], "starts_relaxed": {"by the learned potential": 34, "by DFT": 3}, "in_ωB97X-D3(BJ)": {"parts": [{"part": "Zr", "count": 1, "Hirshfeld_charge_e": 1.0}, {"part": "Cp", "count": 1, "distances_Å": {"Zr–C": [2.452, 2.453, 2.474, 2.475, 2.482]}, "Hirshfeld_charge_e": 0.26}, {"part": "OH", "count": 2, "distances_Å": {"Zr–O": 1.89}, "Hirshfeld_charge_e": -0.13}], "angles_degrees": {"Cp–Zr–O": [122, 123], "O–Zr–O": [115]}, "zero_point_energy_eV": 3.025, "atoms_Å": "Zr 0.000 0.000 0.000; C -1.795 0.691 -1.558; C -2.328 0.734 -0.231; C -2.395 -0.594 0.263; C -1.842 -1.449 -0.724; C -1.494 -0.653 -1.861; H -1.638 1.549 -2.215; H -2.676 1.629 0.291; H -2.762 -0.898 1.245; H -1.748 -2.536 -0.650; H -1.065 -1.020 -2.795; O 0.405 -0.340 1.815; H 0.538 -0.531 2.748; O 1.459 0.588 -1.047; H 2.142 0.892 -1.653"}}], "notes_on_the_results": {"doubts": ["The methods disagree on the spin of Zr(OH)2: the singlet is lower in ωB97M-V, by up to 0.05 eV. The relaxed Zr(OH)2 is taken as the triplet in every method.", "The methods disagree on the spin of ZrCp(OH)⁻: the doublet is lower in ωB97M-V, by up to 0.18 eV. The relaxed ZrCp(OH)⁻ is taken as the quartet in every method."]}, "run_times": ["ωB97X-D3(BJ) relaxations of a neutral species, with its vibrations, and its single points in four functionals and with spin–orbit coupling, and its ions at that structure, its Hartree–Fock orbitals and its dipole in small fields, in PySCF, 2 runs (13 to 15 atoms): 1,360 to 1,433 s each on 8 vCPUs (AMD EPYC).", "CCSD(T) in a quadruple-zeta basis, in PySCF, 3 runs (15 atoms): 509 to 9,989 s each on 32 vCPUs (AMD EPYC).", "search over the ions' shapes, conformers and spins, with the learned potential OrbMol-v2, 4 runs (5 to 15 atoms): 28 to 171 s each on 4 vCPUs (AMD EPYC, Intel Xeon).", "ωB97X-D3(BJ) relaxations of a cation, with its vibrations, and its single points in four functionals and with spin–orbit coupling, in PySCF, 2 runs (13 to 15 atoms): 622 to 658 s each on 8 vCPUs (AMD EPYC, Intel Xeon).", "ωB97X-D3(BJ) relaxations of an anion, in PySCF (15 atoms): 1,471 s on 8 vCPUs (AMD EPYC).", "ωB97X-D3(BJ) relaxations of a neutral species, with its vibrations, and its single points in four functionals and with spin–orbit coupling, and its ions at that structure, its Hartree–Fock orbitals and its dipole in small fields, in PySCF, 3 runs (2 to 10 atoms): 21 to 533 s each on 4 vCPUs (AMD EPYC).", "CCSD(T) in a quadruple-zeta basis, in PySCF, 6 runs (5 to 10 atoms): 124 to 571 s each on 8 vCPUs (AMD EPYC, Intel Xeon).", "ωB97X-D3(BJ) relaxations of a cation, with its vibrations, and its single points in four functionals and with spin–orbit coupling, in PySCF, 3 runs (2 to 10 atoms): 16 to 537 s each on 4 vCPUs (AMD EPYC).", "ωB97X-D3(BJ) relaxations of an anion, with its vibrations, and its single points in four functionals and with spin–orbit coupling, in PySCF, 3 runs (2 to 10 atoms): 16 to 473 s each on 4 vCPUs (AMD EPYC).", "search over shapes, conformers and spins, with the learned potential OrbMol-v2 (13 atoms): 97 s on 4 vCPUs (AMD EPYC).", "CCSD(T) in a quadruple-zeta basis, in PySCF, 6 runs (13 atoms): 3,094 to 6,753 s each on 16 vCPUs (AMD EPYC, Intel Xeon).", "ωB97X-D3(BJ) relaxations of an anion, with its vibrations, and its single points in four functionals and with spin–orbit coupling, in PySCF (13 atoms): 1,229 s on 8 vCPUs (Intel Xeon).", "CCSD(T) in a quadruple-zeta basis, in PySCF, 3 runs (2 atoms): 8 s each on 4 vCPUs (AMD EPYC)."]}